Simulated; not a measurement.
{"formula": "La3Au4Zn4", "space_group": "Immm", "property": "relaxed structure and formation energy", "method": {"name": "r²SCAN", "program": "our DFT code", "known_error": "On alloys and other crystals with few anions or none in our tests, it missed measured formation enthalpies by 0.05 eV per atom and volumes by 1.5% on average. Its competing phases and elements may have used any of our builds. Put on one zero, their energies agreed within 0.13 meV per atom in nine of ten, but about one magnetic run in fifty ended in another state."}, "notes": ["A learned potential took the relaxation's first steps, and DFT finished it. No distortion of lower symmetry was looked for, except any that an order of spins or orbitals brings, so the crystal may be unstable against one.", "The values with spin–orbit coupling rest on a further run, with no atom moved. All the others leave it out. In our tests on six compounds, our DFT code and VASP differed by 0.01 eV per atom on average in the coupling's effect on the formation energy.", "The hull is built from a list of measured and predicted phases of these elements, in the same method. Most of those were relaxed by a learned potential and then loosely by DFT, which in a few left the potential's cell as it was.", "In our tests the cohesive energies of 22 transition metals missed by 0.4 eV per atom on average, and a compound carries its elements' errors in proportion.", "The states at the Fermi level are averaged over about 0.1 eV.", "A label such as La1 counts that element's sites, in the structure's order.", "The formation energy is relative to double hcp La, fcc Au and hcp Zn.", "Our list of phases has no other structure of this formula, so none was compared."], "values": {"formation_energy_eV_per_atom": -0.683, "energy_above_hull_meV_per_atom": 4, "cohesive_energy_eV_per_atom": 3.53, "band_gap_eV": 0.0, "states_at_fermi_level_per_eV_per_atom": 0.67, "unenhanced_sommerfeld_coefficient_mJ_per_K2_per_mol_of_atoms": 1.57, "density_g_per_cm3": 10.21, "volume_Å3_per_atom": 21.68, "magnetic_order": "none", "formation_energy_with_spin_orbit_eV_per_atom": -0.708, "band_gap_with_spin_orbit_eV": 0.0, "states_at_fermi_level_with_spin_orbit_per_eV_per_atom": 0.64, "dimensions_of_bonding": 3, "is_polar": false, "nearest_neighbours_Å": {"Au–Zn": 2.66, "La–Au": 3.13}, "neighbours": {"La1": "6 Au (4 at 3.13 and 2 at 3.19 Å) and 8 Zn at 3.62 Å", "La2": "6 Au (2 at 3.14 and 4 at 3.28 Å), 6 Zn (2 at 3.21 and 4 at 3.23 Å) and 1 La at 3.93 Å [2 more Au at 3.86 Å]", "Au1": "2 Zn at 2.66 Å, 1 Au at 2.88 Å and 6 La (2 at 3.13 and 4 at 3.28 Å)", "Au2": "6 Zn (4 at 2.67 and 2 at 2.85 Å) and 3 La (2 at 3.14 and 1 at 3.19 Å)", "Zn": "4 Au (1 at 2.66, 2 at 2.67 and 1 at 2.85 Å), 1 Zn at 2.72 Å and 5 La (1 at 3.21, 2 at 3.23 and 2 at 3.62 Å) [2 more Zn at 3.35 Å]"}, "lowest_mixture_of_other_formulas": [{"formula": "La3Au4Zn2", "space_group": "C2/m", "share_of_atoms": 0.611, "formation_energy_eV_per_atom": -0.798, "structure_is_from": "OQMD"}, {"formula": "La3Au5Zn6", "space_group": "Immm", "share_of_atoms": 0.258, "formation_energy_eV_per_atom": -0.622, "structure_is_by_analogy": true}, {"formula": "La2Zn17", "space_group": "R-3m", "share_of_atoms": 0.131, "formation_energy_eV_per_atom": -0.298, "structure_is_from": "the Materials Project"}], "energy_above_that_mixture_meV_per_atom": 4}, "structure": {"cell": {"a": 4.405, "b": 7.321, "c": 14.788}, "sites": [["La", "2a", 0, 0, 0], ["La", "4j", 0.5, 0, 0.3672], ["Au", "4h", 0, 0.197, 0.5], ["Au", "4i", 0, 0, 0.2158], ["Zn", "8l", 0, 0.314, 0.3294]], "relaxed_in": "r²SCAN", "before_relaxation": {"source": "a calculated one from the Alexandria database", "space_group": "Immm", "cell": {"a": 4.455, "b": 7.372, "c": 14.843}, "sites": [["La", "2a", 0, 0, 0], ["La", "4j", 0.5, 0, 0.3675], ["Au", "4h", 0, 0.1967, 0.5], ["Au", "4i", 0, 0, 0.2164], ["Zn", "8l", 0, 0.3131, 0.3294]]}}, "notes_on_the_results": {"notes": ["The relaxed crystal is itself among the listed phases, one from Alexandria.", "No lower state came from starting with parallel or opposed spins."]}, "run_times": {"relaxation_and_ground_state": ["The learned potential PET-MAD, first guess at the structure, which DFT may not use (11 atoms): 12 s on 4 vCPUs (AMD EPYC).", "Our DFT code, r²SCAN single point, 8 runs (11 atoms): from 15 s (135 k-points, light settings) to 56 s (135 k-points, spin-polarised, light settings) on 4 vCPUs, summing to 3.9 min.", "Our DFT code, r²SCAN single point, 4 runs: from 12 s (11 atoms, 432 k-points) to 21 s (22 atoms, 64 k-points, spin-polarised, light settings) on 16 vCPUs (AMD EPYC), summing to 71 s.", "Our DFT code, r²SCAN relaxation (11 atoms, 160 k-points, 5 steps): 13 s on 16 vCPUs (AMD EPYC).", "Our DFT code, r²SCAN single point with band energies (11 atoms, 192 k-points, bands at 175 k-points): 15 s on 16 vCPUs (AMD EPYC).", "Our DFT code, r²SCAN single point with density of states (11 atoms, 80 k-points, 640-point k-mesh for the density of states): 13 s on 16 vCPUs (AMD EPYC).", "Our DFT code, r²SCAN+SOC single point with density of states (11 atoms, 80 k-points, 640-point k-mesh for the density of states): 36 s on 16 vCPUs (AMD EPYC).", "Together these used 56 vCPU-minutes."]}}